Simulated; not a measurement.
{"formula": "K2SeBr6", "space_group": "P4/mnc", "property": "electronic permittivity and Born charges", "method": {"name": "HSE06 perturbation theory, with the ions held, on the structure from r²SCAN+rVV10", "program": "dft", "known_error": "In our tests of HSE06 on 19 crystals without moments, the electronic permittivity was typically 2% from the measured one, and at worst 35% too low."}, "notes": ["The indices and the reflectance, at normal incidence, hold well below the gap and above the vibrations, and the polarisability is by Clausius and Mossotti's relation. A single permittivity is a mean over directions, and the single index and the reflectance follow from the mean electronic permittivity. The principal indices are listed lowest first, and the birefringence is their spread.", "Tensors have x along a and y in the plane of a and b, and a Born tensor is that of the atom at its site's listed position, with a row for each direction of the field. An element's sites are numbered in the structure's order.", "The structure's stability wasn't tested in HSE06.", "The remaining notes are on the crystal's structure and ground state.", "The gap of a halide in r²SCAN+rVV10 is typically 25 to 35% too narrow, by our tests."], "caution": "Some of these results are doubtful; see the notes after them.", "values": {"electronic_permittivity": 4.36, "refractive_index": 2.09, "principal_refractive_indices": [2.061, 2.103, 2.103], "birefringence": 0.041, "reflectance_below_the_gap": 0.124, "electronic_polarisability_Å3_per_formula_unit": 34.8, "electronic_permittivity_tensor": [[4.42, 0, 0], [0, 4.42, 0], [0, 0, 4.25]], "born_charges_e": [{"site": "K", "mean": 1.27, "tensor": [[1.24, -0.12, 0], [-0.12, 1.24, 0], [0, 0, 1.32]]}, {"site": "Se", "mean": 4.53, "tensor": [[4.62, 0.16, 0], [-0.16, 4.62, 0], [0, 0, 4.37]]}, {"site": "Br1", "mean": -1.12, "tensor": [[-0.43, -0.01, 0], [0.01, -0.43, 0], [0, 0, -2.5]]}, {"site": "Br2", "mean": -1.21, "tensor": [[-1.32, -1.1, 0], [-0.93, -1.8, 0], [0, 0, -0.5]]}]}, "structure": {"cell": {"a": 7.163, "c": 10.763}, "sites": [["K", "4d", 0, 0.5, 0.25], ["Se", "2a", 0, 0, 0], ["Br", "4e", 0, 0, 0.2403], ["Br", "8h", 0.2053, 0.2957, 0]], "relaxed_in": "r²SCAN+rVV10", "starting_structure": "a calculated one from the Materials Cloud three-dimensional crystals database, as copied in the data set Massive Atomic Diversity"}, "ground_state": {"method": "r²SCAN+rVV10", "program": "dft", "energy_above_hull_meV_per_atom": 0, "magnetic_order": "none"}, "notes_on_the_results": {"notes": ["Those differ slightly, which adds to the error of any difference between the runs, and can by itself fail a check.", "The field's first k-mesh was too coarse, so HSE06's response is from a finer one."]}, "run_times": {"this_property": ["HSE06 single point (18 atoms, 8 k-points): 14 s on 16 vCPUs (AMD EPYC).", "HSE06 DFPT permittivity and Born charges with their ground state (18 atoms, 8 k-points): 6.6 min on 32 vCPUs (AMD EPYC).", "r²SCAN DFPT permittivity and Born charges with their ground state (18 atoms, 8 k-points): 2.5 min on 4 vCPUs (AMD EPYC).", "r²SCAN DFPT permittivity and Born charges with their ground state (18 atoms, 36 k-points, further k-points of its own for the field's response): 22 s on 16 vCPUs (AMD EPYC).", "HSE06 DFPT permittivity and Born charges with their ground state (18 atoms, 32 k-points, further k-points of its own for the field's response): 2.0 min on 32 vCPUs (AMD EPYC).", "Together these used 4.9 vCPU-hours."]}}